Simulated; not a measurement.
{"step": "WO2F2* → WO2F* + F*", "face": "tetragonal WSi₂(112)", "about": "Part of a network of reactions for the thermal atomic layer deposition of WSi2 on itself. The slab was cut from the crystal at rev-vdW-DF2's lattice (a = 3.226, c = 7.858 Å), and is 8.4 Å thick, with its lowest 57% of atoms held and Si outermost. In rev-vdW-DF2 it had the lowest surface energy of 19 endings of 9 low-index faces that aren't polar, each in its smallest cell, at chemical potentials midway between those of the film's equilibria with its two neighbouring solids. In rev-vdW-DF2's tests of this slab with Cl, CO and an adatom, a finer k-mesh than the energies' moved an energy of adsorption by up to 0.005 eV (0.3%), a wider cell (where the site was the same) by 0.04 eV (2.4%), and more held layers by 0.09 eV (5.5%), where the percentages are of those energies' mean size. Its outer atoms shift off their symmetric places, in patterns that lie within 0.02 eV a cell of one another. The film is taken to be this form of the crystal, though it may grow in another, or be amorphous.", "method": "Plane-wave PAW DFT in our DFT code. rev-vdW-DF2 made the structures and vibrations, from starts that learned potentials proposed, and r²SCAN+rVV10, optB88-vdW and RPBE are single points on those structures. optB88-vdW is close kin to rev-vdW-DF2, so their agreement shows little, and RPBE has no dispersion, so it binds large fragments too weakly. A star marks what is adsorbed. Each fragment is alone in its cell on a clean face, where a film that grows is crowded and rough. Energies are electronic, with no zero-point energy unless they say so. The slab is W24Si60, with its lowest 48 atoms held, in a cell of 1.24 nm² by 25 Å, with a dipole correction. Its k-mesh is 2×2 shifted for structures and 3×3 for energies, which are extrapolated from a Gaussian smearing of 0.2 eV. Each energy had a search for lower electronic states. rev-vdW-DF2's also tested for a magnet, and the other methods have spin only where it found one. Wavenumbers are with the slab held still, so by the reduced mass the stretch of a bond to one of its atoms is too low, by up to about half where that atom is much the lighter. Reactants and products are each at their lowest found, and apart, from runs that aren't among those timed here. Free molecules and solids were relaxed in rev-vdW-DF2 too, in cells and meshes of their own, and each method has one cutoff for them and the slab. Atoms count as bonded within 1.22 times the sum of their covalent radii plus 0.1 Å, and hollows of different stacking aren't told apart.", "search": "The learned potential PET-MAD began 18 scans and 40 guesses with the bonds half made, and refined the lowest, which it also tried at 24 other places. Another learned potential climbed from 32 copies of the lowest tops. DFT tried 3 of the lowest paths, and a lower one may exist. Moves between sites and conformers are taken to be faster than the step. One calculator jumped between all these structures, which is the likely cause of any warning on its trajectory's energy.", "known_errors": ["Against 15 barriers of small molecules on Ru, Rh, Ir and NiAl, derived from measurements (three are those of functionals that match molecular beams, one of them RPBE), the mean absolute error was 0.41 eV (46% of the mean size) in rev-vdW-DF2, 0.50 (55%) in r²SCAN+rVV10, 0.35 (39%) in optB88-vdW and 0.16 (18%) in RPBE. On average rev-vdW-DF2 put the 7 from the gas 0.56 eV (77%) too low, the 5 splittings on the surface 0.29 eV (31%) too low and the 3 recombinations 0.28 eV (22%) too high. In rev-vdW-DF2, 29 differences between them of over 0.2 eV (0.87 on average) were 58% off, and 86% had the right sign. So rev-vdW-DF2 missed our pass mark (0.2 eV and 25%, with differences under 50% off and 85% right in sign). RPBE met it. Trends between faces are barely tested. No measured case had a halogen, a precursor or a large ligand, or was on Mo or a silicide.", "In all 26 whole reactions that were checked against tabulated enthalpies (of metal halides, carbonyls and RuO₄), all four methods put the way from the gaseous precursor to the film too far uphill, by a mean 1.6 to 1.9 eV a molecule (47% to 57% of the mean size). Their spread doesn't show this error, and how it's shared among the steps is unknown.", "A random 162 steps were searched again on PET-MAD alone, about three times as hard and from another seed. In rev-vdW-DF2 its top was over 0.1 eV lower (about 14% of a typical barrier) in 24, and that much higher in 11. Only 10 of the lower ones were converged saddles that lead to the products, and those were at most 0.5 eV lower.", "As a test of the program alone, VASP made r²SCAN+rVV10 single points on the same structures for 1099 steps of smaller fragments without spin. Its barriers differed from our DFT code's by a mean 0.004 eV (0.6% of their mean size), and by at most 0.03."], "outcome": "The top is a saddle that was converged on DFT's forces, with a negative curvature along its mode. DFT relaxations from its two sides gave the structures before and after it. Those could stop at 0.05 eV/Å, so either may be a shelf and no true minimum.", "top_above_the_reactants_eV": {"rev-vdW-DF2": 0.38, "r²SCAN+rVV10": 0.43, "optB88-vdW": 0.38, "RPBE": 0.46, "range": "0.08 eV, 19% of their mean size (0.05 eV without RPBE)"}, "top_above_the_free_molecule_eV": {"rev-vdW-DF2": -2.62, "r²SCAN+rVV10": -3.04, "optB88-vdW": -2.68, "RPBE": -1.34, "range": "1.70 eV, 70% of their mean size (0.42 eV without RPBE)", "signs": "agree"}, "reaction_energy_eV": {"rev-vdW-DF2": -0.84, "r²SCAN+rVV10": -0.99, "optB88-vdW": -0.75, "RPBE": -0.92, "range": "0.24 eV, 27% of their mean size (0.24 eV without RPBE)", "signs": "agree"}, "rates": {"about": "By transition-state theory, at kT/h over the highest in free energy of the top and the two sides, with no tunnelling, diffusion or count of equivalent paths. Where two fragments meet, a constant is per site, and is to be multiplied by both coverages. The adsorbate's atoms vibrate harmonically on a rigid slab, with imaginary modes and those under 50 cm⁻¹ raised to that, which understates the entropy of what is loosely bound.", "°C": [200, 300, 400], "forward": {"rev-vdW-DF2_zero_point_change_to_the_top_eV": -0.02, "rev-vdW-DF2_prefactor_over_the_top_at_300_°C_per_s": "2.1e+12", "log10_rate_constant_per_s": {"rev-vdW-DF2": [8.4, 9.1, 9.6], "r²SCAN+rVV10": [8.0, 8.7, 9.3], "optB88-vdW": [8.5, 9.2, 9.7], "RPBE": [7.6, 8.4, 9.0], "range": [0.9, 0.8, 0.7], "range_without_RPBE": [0.5, 0.5, 0.4]}}, "backward": {"rev-vdW-DF2_zero_point_change_to_the_top_eV": -0.01, "rev-vdW-DF2_prefactor_over_the_top_at_300_°C_per_s": "1.6e+12", "log10_rate_constant_per_s": {"rev-vdW-DF2": [-0.8, 1.5, 3.1], "r²SCAN+rVV10": [-2.8, -0.2, 1.7], "optB88-vdW": [0.3, 2.4, 3.8], "RPBE": [-2.5, 0.1, 1.9], "range": [3.1, 2.6, 2.1], "range_without_RPBE": [3.1, 2.6, 2.1]}}, "from_the_gas": {"about": "Of an ideal gas that is trapped at every collision, and then either leaves or takes this step, on 15 sites a nm².", "collisions_per_site_and_s_at_10_Pa": [5100.0, 4600.0, 4200.0], "log10_chance_per_collision": {"rev-vdW-DF2": [0.0, 0.0, 0.0], "r²SCAN+rVV10": [0.0, 0.0, 0.0], "optB88-vdW": [0.0, 0.0, 0.0], "RPBE": [0.0, 0.0, 0.0], "range": [0.0, 0.0, 0.0], "range_without_RPBE": [0.0, 0.0, 0.0]}}}, "in_rev-vdW-DF2": {"apart": {"WO2F2*": "W to 2 Si and 1 W; O to 1 Si (×2)", "WO2F*": "W to 5 Si and 2 W; O to 1 Si (×2)", "F*": "F to 1 Si"}, "along_the_path": {"before": {"eV_against_the_top_on_the_structures_mesh": -0.37, "parting_W1–F2_Å": 1.89, "bonded": "W to 2 Si and 1 W; O to 1 Si (×2)"}, "top": {"eV_against_the_top_on_the_structures_mesh": 0.0, "parting_W1–F2_Å": 2.58, "bonded": "W to 3 Si and 1 W; F to 1 Si; O to 1 Si (×2)"}, "after": {"eV_against_the_top_on_the_structures_mesh": -0.11, "parting_W1–F2_Å": 3.14, "bonded": "W to 3 Si and 1 W; F to 1 Si; O to 1 Si (×2)"}}, "at_the_top": {"bonds_to_the_slab_Å": {"W1–W(s)": [2.51], "W1–Si(s)": [2.74, 2.77, 2.78], "F2–Si(s)": [1.73], "O4–Si(s)": [1.69], "O5–Si(s)": [1.76]}, "own_bonds_Å": {"W1–F3": 1.89, "W1–O4": 1.93, "W1–O5": 1.87}, "bader_charge_e": -2.24, "bader_charges_e": {"W1": 1.82, "F2": -0.86, "F3": -0.63, "O4": -1.31, "O5": -1.26}, "work_function_eV": {"clean": 4.63, "with_it": 4.95}, "d_band_centre_of_the_bonded_atoms_when_clean_eV": -0.31, "largest_move_of_a_slab_atom_Å": 0.38, "wavenumbers_cm-1": "69i 95 110 131 156 178 187 258 296 461 471 544 598 617 674", "structure_Å": "W1 0.00 0.00 1.28; F2 1.92 -1.71 1.39; F3 -1.48 0.90 2.03; O4 -0.84 -1.70 1.67; O5 1.59 0.89 1.71; W(s) 0.19 -0.36 -1.20; Si(s) -0.66 2.06 -0.47; Si(s) 2.31 0.99 0.11; Si(s) -1.09 -2.21 0.08; Si(s) 2.52 -1.40 -0.20"}}, "notes": ["No barrier was sought between the gas and its adsorbed state."], "run_times": ["a search for a fragment's poses with the learned potential PET-MAD (89 atoms): 862 s on 16 vCPUs (AMD EPYC).", "a search for a step's saddles with the learned potential PET-MAD (89 atoms): 935 s on 16 vCPUs (AMD EPYC).", "rev-vdW-DF2 search for a saddle and its ends in our DFT code, with the learned potential PET-MAD choosing the steps, 2 runs (89 atoms): 483 to 987 s each on 16 vCPUs (AMD EPYC).", "rev-vdW-DF2 relaxation of a slab in our DFT code (84 atoms): 26 s on 16 vCPUs (AMD EPYC).", "rev-vdW-DF2 single point on a slab in our DFT code, with a search for lower electronic states, 3 runs (84 to 89 atoms): 16 to 263 s each on 16 vCPUs (AMD EPYC).", "r²SCAN+rVV10 single point on a slab in our DFT code, with a search for lower electronic states, 2 runs (84 to 89 atoms): 82 to 185 s each on 16 vCPUs (AMD EPYC).", "optB88-vdW single point on a slab in our DFT code, with a search for lower electronic states, 2 runs (84 to 89 atoms): 29 to 54 s each on 16 vCPUs (AMD EPYC).", "RPBE single point on a slab in our DFT code, with a search for lower electronic states, 2 runs (84 to 89 atoms): 19 to 50 s each on 16 vCPUs (AMD EPYC).", "searches for saddles and their ends with a learned potential, and not DFT (89 atoms): 8 s on one shared H100.", "rev-vdW-DF2 force constants of an adsorbate by finite differences in our DFT code (89 atoms): 461 s on 16 vCPUs (AMD EPYC)."]}